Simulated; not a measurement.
{"formula": "K3AuS2", "space_group": "R-3c", "property": "orbital make-up of the electronic states", "method": {"name": "r²SCAN+rVV10, with Löwdin's projections of the states", "program": "our DFT code", "known_error": "In our tests on 61 crystals, our DFT code and VASP agreed within 0.05 eV on a centre and 1 point on a share nine times in ten, but another choice of orbitals often changes a share by 10 to 60% of itself, and typically moves a centre by 0.1 eV, or by 0.3 for an early metal's d and 0.7 for a metal's p."}, "notes": ["Our DFT code projects the states on free atoms' orbitals, made orthogonal by Löwdin's method, and our own script averages over energy, so counts and shares are approximate.", "A shell's centre is the mean energy of the middle 80% of its filled states, over all its element's atoms, and its marks are the means around their 10% and 90% points. Its count includes its share of the bonds, so a formally empty shell has one too.", "Energies are from the valence-band top, and states are counted down to −12 eV, or −17 for K 3p and S 3p. A shell may have gaps between its marks, so its centre is a mean and needn't be a level. Weight in a distant band can pull a mark far out, and the centre too.", "The shares of the highest filled and the lowest empty state are means over any states that are degenerate with them. Those within 0.3 eV can differ, since a flatter band nearby can outweigh that state.", "These states are calculated without spin–orbit coupling, which would split Au 5d.", "The remaining notes are on the crystal's structure and ground state.", "The gap in r²SCAN+rVV10 is typically 20 to 30% too narrow, by our tests."], "caution": "Some of these results are doubtful; see the notes after them.", "values": {"filled_shells": {"K 3p": {"electrons_per_atom": 6.0, "centre_eV": -13.25, "lower_mark_eV": -13.4, "upper_mark_eV": -13.1}, "Au 5d": {"electrons_per_atom": 9.7, "centre_eV": -3.11, "lower_mark_eV": -4.1, "upper_mark_eV": -1.6}, "S 3p": {"electrons_per_atom": 5.2, "centre_eV": -1.23, "lower_mark_eV": -3.8, "upper_mark_eV": -0.1}}, "shares_within_0.3_eV_of_the_valence_band_top_percent": {"S 3p": 76, "Au 5d": 18, "the rest": 6}, "shares_within_0.3_eV_of_the_conduction_band_bottom_percent": {"S 3p": 14, "Au 5d": 9, "the rest": 77}, "shares_of_the_highest_filled_state_percent": {"S 3p": 80, "Au 5d": 17, "the rest": 3}, "shares_of_the_lowest_empty_state_percent": {"S 3p": 13, "Au 5d": 12, "the rest": 75}}, "structure": {"cell": {"a": 8.539, "c": 17.568}, "sites": [["K", "18e", 0.284, 0, 0.25], ["Au", "6b", 0, 0, 0], ["S", "12c", 0, 0, 0.1317]], "relaxed_in": "r²SCAN+rVV10", "starting_structure": "a calculated one, made by putting other elements into a structure from the Materials Project or the Crystallography Open Database and relaxing it with the learned potential PET-OMat"}, "ground_state": {"method": "r²SCAN+rVV10", "program": "our DFT code", "energy_above_hull_meV_per_atom": 0, "magnetic_order": "none"}, "notes_on_the_results": {"notes": ["The highest energy at which K 3p holds most of the states is −13.09 eV, and the next band begins 1.25 eV above that.", "The rest of the states lies in shells that aren't named, such as most elements' outer s, or in no orbital, as between the atoms. At the conduction-band bottom it is so large that the named shells are a poor description. Most metals' empty p shells aren't projected on, so their neighbours' counts and shares take in part of that weight."]}, "run_times": {"this_property": ["Our DFT code, r²SCAN+rVV10 single point with density of states (12 atoms, 4×4×4 k-mesh, 8×8×8 k-mesh for the density of states): 9 s on 16 vCPUs (AMD EPYC)."]}}